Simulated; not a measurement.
{"material": "amorphous SiO₂/largely crystalline HfO₂ with an oxide layer of 50% Nb and 50% Sc, at 10.9×10¹⁴ cations/cm²", "family": "thinner and thicker dipole layers between amorphous silica and largely crystalline hafnia", "design": {"dopant": "Nb", "codopant": "Sc", "share": 50, "cations": 12}, "added_cations_1e14_per_cm2": {"Nb": 5.44, "Sc": 5.44}, "method": "Learned potentials made this structure. NEP89 quenched the two films, and PET-MAD relaxed them, and then, with every mass set to 25 u, melted the middle of the stack at 5000 K, held it at 3200 K for 4.5 ps, cooled it to 1400 K in 9 ps and then to 100 K, and relaxed it. r²SCAN at 500 eV (PAW, Γ point, dipole correction) then relaxed it for up to 12 steps, towards 0.12 eV/Å. Atoms tagged 0 stayed where the potentials put them, and those tagged 2 moved as one body. The undoped stacks' and crystalline oxides' values were calculated beforehand in the DFT code, with the same PAW files. A threshold shift is the vacuum step of a blank, which is the same stack with a layer of HfO₂, less this stack's. The blank's layer has as many cations as this one. What HSE06 adds to the blank is taken from a blank with eight. No cell was tested for whether bonds still join the silica to the hafnia.", "check_against_measurements": "At this dose the method failed its check. With La, Al and Y, mean shifts from the blank were 0.37 V off, where predicting no shift gives 0.29, though the three came out in the measured order. From the stack with no layer, which wasn't the check's zero, they were 0.20 V off. The measured values were interpolated or scaled from other doses, and the other elements and quantities are unchecked at this one. No measured shift was compared for Nb. Measured with Sc alone, in other stacks: −0.05 V for a whole film of its oxide, with fixed charge taken out (Adachi et al., ECS Transactions 11(4), 157, 2007).", "limits": "There is no silicon channel, gate metal or fixed charge, and the layer was put at the interface by hand. The potentials have no explicit long-range electrostatics. PET-MAD's energies favour large dipoles more than r²SCAN's do, so it probably exaggerates differences between layers. The slab's free faces can set its gap. The melt's height is fixed by an assumed volume for each oxide, which the added thickness mostly repeats.", "note": "This is one small glass. Its step scatters from glass to glass by 0.6 to 1.2 V, depending on the layer, so only the mean of many is a prediction. A state's shares are as the DFT code divides it among the atoms, and another division would give other shares.", "zero_of_the_shifts": "The blank only adds HfO₂ to HfO₂, which should shift nothing, yet its vacuum step lies 0.41 ± 0.05 V from that of the stack with no layer, for an unknown cause. So the zero of these shifts is unsure by about that much, and those from the blank were mostly more negative than the measured ones. This layer's mean shift is negative from the blank and positive from the stack with no layer, so the calculation doesn't show which way it moves a threshold.", "threshold_shift_of_all_cells_V": {"mean": -0.199, "standard_error": 0.065, "cells": 128, "mean_from_the_stack_with_no_layer": 0.211}, "r2SCAN": {"vacuum_step_hafnia_less_silica_eV": -1.714, "slab_gap_eV": 2.982, "highest_filled_state_shares": {"Si": 0.0, "O": 0.95, "Hf": 0.05, "Nb": 0.0, "Sc": 0.0}, "lowest_empty_state_shares": {"Si": 0.01, "O": 0.31, "Hf": 0.02, "Nb": 0.66, "Sc": 0.01}, "threshold_shift_V": 0.349, "largest_force_left_eV_per_angstrom": 0.062, "dopants": {"Nb": {"effective_coordination_number": 4.86, "oxygen_bond_angstrom": 1.926, "share_of_its_oxygens_on_Si": 0.27, "share_of_its_oxygens_on_Hf": 0.46}, "Sc": {"effective_coordination_number": 4.9, "oxygen_bond_angstrom": 2.094, "share_of_its_oxygens_on_Si": 0.36, "share_of_its_oxygens_on_Hf": 0.5}}, "Si_O_Si_bridges": 40, "oxygens_on_one_Si": 16, "O_O_bonds": 0}, "structure_from_the_learned_potentials": {"cell_angstrom": [10.5, 10.5, 31.0], "elements": "Si O O O O Si Si O O O Si O Si O O Si Si O Si Si O O O O O O O Si O O Si O O O O O O O Si O Si Si O O Si O Si O O O O Si O O O O Si O O O Si O O Si O O Si O O Si Si Si O O O O Hf O O Hf Hf O O O O O Hf O O O O O Hf O O O Hf O O O O O O Hf O O Hf Hf Hf O O O O O Hf O O Hf Hf Hf O O Hf O O Hf O O O O Hf Hf O O Hf O Hf O Hf Hf O Hf Hf O Nb Nb Nb Sc O O O O O O O O Nb O Sc O Sc O Sc Sc O O O Nb O O Sc O O O O O O Nb O O", "tags": "111110100100100011010101010011010011110010011010100100100001111001011011112111211211121112121122212211112122121221111112222221212122112222122222111111111111111111111111111111111111", "positions_angstrom": [[8.084, 5.556, 10.233], [8.799, 8.89, 10.672], [2.136, 10.259, 12.366], [9.187, 10.334, 12.967], [6.738, 6.201, 10.776], [1.683, 9.349, 6.087], [9.974, 7.703, 10.454], [3.358, 4.165, 8.683], [4.925, 0.256, 5.845], [0.683, 8.278, 11.369], [9.61, 0.079, 6.272], [5.833, 0.377, 8.312], [4.689, 2.361, 11.11], [0.012, 7.313, 8.964], [5.95, 8.423, 5.515], [5.747, 9.278, 8.581], [7.774, 2.428, 10.124], [4.261, 3.819, 11.597], [7.364, 8.308, 6.359], [2.926, 1.048, 12.957], [2.105, 6.207, 7.93], [9.324, 6.333, 11.026], [8.967, 1.576, 6.093], [7.738, 1.757, 14.243], [4.511, 8.769, 7.636], [5.457, 8.629, 10.041], [7.072, 8.589, 7.943], [4.584, 9.181, 6.042], [8.567, 1.22, 10.873], [6.853, 9.892, 11.916], [1.116, 0.447, 8.392], [2.069, 2.424, 12.855], [8.209, 4.13, 6.784], [3.106, 8.949, 5.364], [3.797, 8.707, 14.602], [10.03, 9.707, 17.309], [6.199, 2.297, 10.5], [4.449, 7.658, 12.171], [8.014, 2.541, 7.016], [8.266, 6.064, 8.684], [8.353, 10.277, 11.572], [0.682, 6.831, 7.559], [0.907, 7.991, 6.48], [8.455, 4.365, 14.49], [8.672, 0.4, 14.396], [1.533, 2.036, 8.377], [7.757, 3.064, 15.213], [8.243, 2.182, 8.587], [1.818, 5.165, 10.573], [2.145, 10.183, 7.399], [6.48, 2.259, 6.608], [1.673, 9.513, 11.031], [10.131, 0.107, 7.829], [10.202, 5.732, 6.903], [4.398, 1.243, 12.295], [7.892, 6.78, 6.19], [8.597, 5.654, 7.134], [3.987, 2.076, 7.417], [8.492, 9.428, 5.952], [1.851, 0.559, 16.829], [1.211, 5.936, 14.651], [3.908, 6.472, 9.76], [8.245, 3.952, 10.474], [5.31, 1.259, 7.049], [0.48, 10.253, 5.393], [3.614, 1.869, 9.964], [3.064, 2.584, 8.615], [1.036, 10.496, 9.938], [10.384, 6.834, 14.33], [2.675, 5.5, 9.25], [4.099, 7.823, 10.545], [3.934, 7.328, 13.747], [1.855, 3.559, 19.275], [3.814, 5.664, 21.993], [2.006, 9.394, 23.822], [5.96, 6.641, 20.558], [8.057, 6.19, 19.182], [8.872, 6.649, 20.815], [9.004, 9.394, 23.821], [3.848, 3.179, 18.723], [0.096, 0.547, 20.311], [3.756, 9.068, 25.635], [9.112, 9.483, 20.059], [10.334, 2.408, 21.32], [0.703, 7.78, 21.626], [2.001, 1.422, 23.621], [7.278, 10.269, 20.368], [1.048, 4.874, 21.591], [3.926, 3.156, 20.913], [5.505, 4.143, 23.821], [1.987, 1.055, 20.736], [9.006, 4.146, 23.824], [2.048, 6.539, 21.111], [7.974, 1.776, 20.069], [3.754, 1.375, 25.575], [0.254, 6.628, 25.585], [3.756, 0.007, 24.104], [9.526, 7.372, 17.997], [7.255, 6.626, 25.58], [2.006, 4.146, 23.819], [3.71, 1.104, 18.818], [7.161, 8.733, 21.728], [3.898, 9.809, 22.011], [9.311, 8.302, 21.816], [0.258, 3.816, 25.634], [1.847, 8.448, 16.582], [5.505, 7.922, 25.211], [0.254, 0.009, 24.105], [5.407, 4.745, 20.99], [7.254, 3.816, 25.636], [10.024, 1.6, 18.586], [0.254, 9.07, 25.634], [9.003, 1.422, 23.624], [3.606, 4.147, 14.287], [1.894, 3.05, 21.375], [7.324, 0.743, 22.104], [1.088, 4.476, 13.986], [8.358, 2.501, 21.913], [0.799, 4.722, 17.944], [9.004, 7.922, 25.211], [9.006, 6.674, 23.627], [3.756, 6.626, 25.583], [5.504, 2.671, 25.21], [5.502, 1.421, 23.624], [0.254, 1.376, 25.577], [3.298, 10.01, 20.165], [7.253, 9.068, 25.635], [6.959, 4.506, 19.343], [5.503, 6.669, 23.627], [9.399, 4.656, 18.421], [9.005, 2.671, 25.21], [2.004, 7.923, 25.214], [5.372, 9.973, 19.8], [7.17, 4.121, 21.987], [0.255, 5.261, 24.112], [5.506, 9.393, 23.819], [3.756, 5.26, 24.109], [7.256, 1.375, 25.581], [8.188, 8.778, 17.087], [7.256, 5.258, 24.109], [2.004, 6.674, 23.63], [2.005, 2.671, 25.207], [7.256, 0.009, 24.107], [3.755, 3.817, 25.634], [3.237, 9.855, 16.018], [0.751, 8.24, 18.043], [4.75, 4.828, 15.644], [4.886, 7.071, 18.721], [4.083, 9.233, 17.682], [6.3, 3.738, 15.607], [1.294, 5.765, 16.267], [1.355, 9.479, 19.349], [2.909, 0.872, 14.589], [8.472, 2.576, 16.578], [4.352, 5.071, 19.237], [5.02, 6.305, 14.326], [8.586, 6.275, 14.471], [7.945, 6.985, 15.992], [6.744, 7.93, 11.704], [3.521, 3.624, 16.758], [2.195, 2.953, 14.989], [7.215, 10.362, 18.089], [7.953, 2.991, 18.473], [5.234, 8.073, 21.879], [2.45, 6.629, 13.762], [8.016, 9.774, 15.35], [7.645, 7.195, 13.276], [5.381, 0.474, 17.928], [5.809, 2.324, 18.208], [1.38, 6.527, 18.995], [2.518, 4.353, 12.288], [6.88, 7.651, 18.323], [10.398, 10.223, 22.078], [3.578, 7.87, 20.256], [4.886, 0.455, 16.142], [4.671, 6.15, 16.918], [10.073, 0.916, 15.082], [0.126, 1.266, 16.851], [0.803, 3.065, 16.601], [2.943, 8.87, 10.291]]}, "structure_after_r2SCAN": {"cell_angstrom": [10.5, 10.5, 31.0], "elements": "Si O O O O Si Si O O O Si O Si O O Si Si O Si Si O O O O O O O Si O O Si O O O O O O O Si O Si Si O O Si O Si O O O O Si O O O O Si O O O Si O O Si O O Si O O Si Si Si O O O O Hf O O Hf Hf O O O O O Hf O O O O O Hf O O O Hf O O O O O O Hf O O Hf Hf Hf O O O O O Hf O O Hf Hf Hf O O Hf O O Hf O O O O Hf Hf O O Hf O Hf O Hf Hf O Hf Hf O Nb Nb Nb Sc O O O O O O O O Nb O Sc O Sc O Sc Sc O O O Nb O O Sc O O O O O O Nb O O", "tags": "111110100100100011010101010011010011110010011010100100100001111001011011112111211211121112121122212211112122121221111112222221212122112222122222111111111111111111111111111111111111", "positions_angstrom": [[8.136, 5.568, 10.241], [8.892, 8.915, 10.655], [2.198, 10.306, 12.376], [9.444, 10.386, 12.888], [6.817, 6.226, 10.835], [1.683, 9.349, 6.087], [10.036, 7.711, 10.463], [3.358, 4.165, 8.683], [4.925, 0.256, 5.845], [0.76, 8.27, 11.375], [9.61, 0.079, 6.272], [5.833, 0.377, 8.312], [4.762, 2.343, 11.052], [0.012, 7.313, 8.964], [5.95, 8.423, 5.515], [5.747, 9.278, 8.581], [7.83, 2.438, 10.123], [4.38, 3.811, 11.546], [7.364, 8.308, 6.359], [3.084, 1.046, 12.938], [2.105, 6.207, 7.93], [9.401, 6.325, 11.015], [8.967, 1.576, 6.093], [8.147, 1.851, 14.204], [4.511, 8.769, 7.636], [5.532, 8.632, 10.046], [7.072, 8.589, 7.943], [4.584, 9.181, 6.042], [8.641, 1.248, 10.871], [7.008, 9.909, 11.986], [1.116, 0.447, 8.392], [2.286, 2.459, 12.907], [8.209, 4.13, 6.784], [3.106, 8.949, 5.364], [4.206, 8.789, 14.597], [10.534, 9.794, 17.24], [6.256, 2.275, 10.44], [4.611, 7.702, 12.156], [8.014, 2.541, 7.016], [8.266, 6.064, 8.684], [8.489, 10.298, 11.572], [0.682, 6.831, 7.559], [0.907, 7.991, 6.48], [8.855, 4.478, 14.377], [9.068, 0.487, 14.343], [1.533, 2.036, 8.377], [8.189, 3.184, 15.136], [8.243, 2.182, 8.587], [1.847, 5.165, 10.588], [2.145, 10.183, 7.399], [6.48, 2.259, 6.608], [1.736, 9.524, 11.05], [10.131, 0.107, 7.829], [10.202, 5.732, 6.903], [4.523, 1.202, 12.213], [7.892, 6.78, 6.19], [8.597, 5.654, 7.134], [3.987, 2.076, 7.417], [8.492, 9.428, 5.952], [2.312, 0.66, 16.825], [1.572, 6.018, 14.69], [3.911, 6.479, 9.784], [8.285, 3.963, 10.477], [5.31, 1.259, 7.049], [0.48, 10.253, 5.393], [3.632, 1.874, 9.955], [3.064, 2.584, 8.615], [1.078, 10.474, 9.936], [10.761, 6.928, 14.368], [2.675, 5.5, 9.25], [4.181, 7.83, 10.55], [4.246, 7.4, 13.754], [2.426, 3.68, 19.265], [4.427, 5.859, 21.953], [2.647, 9.638, 23.772], [6.555, 6.798, 20.504], [8.593, 6.348, 19.178], [9.443, 6.851, 20.779], [9.645, 9.638, 23.77], [4.412, 3.324, 18.692], [0.716, 0.712, 20.262], [4.397, 9.312, 25.584], [9.707, 9.682, 20.017], [10.937, 2.577, 21.243], [1.284, 7.932, 21.582], [2.642, 1.665, 23.57], [7.867, 10.481, 20.3], [1.664, 5.042, 21.565], [4.527, 3.311, 20.886], [6.146, 4.386, 23.77], [2.605, 1.221, 20.693], [9.647, 4.39, 23.773], [2.646, 6.71, 21.058], [8.487, 1.997, 20.024], [4.396, 1.619, 25.524], [0.895, 6.871, 25.535], [4.398, 0.251, 24.054], [10.027, 7.487, 17.973], [7.896, 6.87, 25.53], [2.647, 4.39, 23.768], [4.268, 1.256, 18.757], [7.756, 8.933, 21.66], [4.515, 9.97, 21.955], [9.909, 8.501, 21.773], [0.899, 4.06, 25.583], [2.362, 8.543, 16.599], [6.146, 8.166, 25.16], [0.895, 0.253, 24.054], [6.001, 4.903, 20.952], [7.895, 4.06, 25.585], [10.501, 1.679, 18.53], [0.895, 9.314, 25.583], [9.644, 1.666, 23.573], [3.975, 4.24, 14.253], [2.504, 3.2, 21.371], [7.993, 0.917, 22.059], [1.432, 4.554, 14.04], [8.978, 2.703, 21.84], [1.32, 4.804, 17.954], [9.645, 8.166, 25.161], [9.647, 6.917, 23.576], [4.397, 6.87, 25.532], [6.145, 2.914, 25.16], [6.144, 1.665, 23.574], [0.896, 1.62, 25.526], [3.888, 10.163, 20.11], [7.894, 9.311, 25.584], [7.48, 4.66, 19.303], [6.144, 6.913, 23.576], [9.928, 4.776, 18.434], [9.646, 2.915, 25.159], [2.645, 8.167, 25.164], [5.955, 10.175, 19.749], [7.799, 4.324, 21.938], [0.896, 5.505, 24.061], [6.147, 9.636, 23.768], [4.397, 5.504, 24.059], [7.897, 1.619, 25.531], [8.684, 8.872, 17.032], [7.896, 5.502, 24.058], [2.645, 6.917, 23.579], [2.646, 2.915, 25.156], [7.897, 0.253, 24.057], [4.396, 4.061, 25.584], [3.698, 9.977, 16.008], [1.258, 8.358, 18.052], [5.168, 4.918, 15.582], [5.422, 7.187, 18.659], [4.613, 9.396, 17.666], [6.722, 3.831, 15.532], [1.749, 5.87, 16.291], [1.916, 9.618, 19.314], [3.246, 0.898, 14.559], [8.957, 2.737, 16.492], [4.901, 5.225, 19.212], [5.395, 6.403, 14.246], [8.954, 6.39, 14.398], [8.381, 7.065, 15.961], [6.845, 7.957, 11.763], [3.989, 3.754, 16.751], [2.609, 3.041, 14.979], [7.756, 10.506, 18.014], [8.458, 3.159, 18.401], [5.855, 8.266, 21.815], [2.778, 6.715, 13.798], [8.431, 9.871, 15.321], [8.025, 7.356, 13.226], [5.922, 0.617, 17.842], [6.348, 2.471, 18.142], [1.914, 6.651, 18.981], [2.676, 4.38, 12.263], [7.398, 7.789, 18.283], [11.045, 10.408, 22.027], [4.158, 8.034, 20.192], [5.337, 0.599, 16.072], [5.166, 6.247, 16.849], [10.489, 0.976, 15.019], [0.563, 1.344, 16.792], [1.269, 3.15, 16.603], [3.03, 8.893, 10.342]]}, "run_times": ["melt and quench of 2 cells with the learned potential PET-MAD, 64 runs (180 atoms): 2,268 to 5,567 s each on 4 vCPUs (AMD EPYC, Intel Xeon).", "r²SCAN relaxation, 128 runs (180 atoms): 93 to 1,139 s each on 16 vCPUs (AMD EPYC, Intel Xeon).", "HSE06 single point, 4 runs (180 atoms): 490 to 1,133 s each on 16 vCPUs (AMD EPYC, Intel Xeon)."]}